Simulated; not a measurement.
{"material": "ScCu₂Ga on H-terminated diamond(111)", "family": "contacts to diamond", "design": {"semiconductor": "diamond", "face": "(111)", "contact": "ScCu2Ga", "termination": "H"}, "name": "ScCu₂Ga on H-terminated diamond(111)", "semiconductor": "diamond", "semiconductor_face": "(111)", "contact": "ScCu2Ga", "contact_structure": "relaxed from COD 1524876", "contact_space_group": "Fm-3m", "spin": "none, so any magnetic order is left out", "terminating_element": "H", "segregated_element": null, "method": "Periodic cells of alternating semiconductor and contact, each with two interfaces and its own orientation of the contact, which takes the strain. The learned potential PET-MAD chose each cell's endings and arrangement. Our DFT code then relaxed all but the semiconductor's middle in r²SCAN (PAW, 480 eV). A barrier joins r²SCAN's Fermi level to the bulk's HSE06 band edges through the electrostatic potential in that middle, with spin–orbit coupling in the valence edge. It and the interface energy are means of the cell's two interfaces. The interface energy is against the bulk semiconductor and the strained contact, whose strain energy is the learned potential's, at the chemical potentials given, which are in the middle of any range that is left free, and against the pure element for any added atoms. That with no reservoir has each cell at the potentials that favour it least, of those that the two crystals allow. A relaxation has settled once its forces are under 0.12 eV/Å and the next step promises under 0.03 eV, or once they are under 0.35 eV/Å and two steps have gained under 0.03 eV.", "check_against_measurements": {"summary": "This method failed its comparison with measurements on such contacts. Against published hole barriers of 38 contacts on bare or terminated diamond, it was 0.62 eV off (root mean square), and 0.31 eV too high on average. The difference between two contacts or terminations was 0.66 eV off, which ties with the 0.67 eV of predicting none. Compounds and interface energies are unchecked. That comparison came before terminated faces were made to keep their order, and a rerun of most of those cases was no better. The calculated gap is 5.30 eV, against a measured 5.47 (as quoted by Baumann and Nemanich, Journal of Applied Physics 83, 2072, 1998). So these values are this method's, and aren't known to be a real contact's.", "properties": {}}, "notes": ["with one cell, the barrier is that of the arrangement found, and another search could give a different one", "every interface is clean and at 0 K; the search lets the outer 3 to 4 Å of each crystal mix, which for a reactive metal can take up most or all of the contact, as that may be only 11 Å thick", "the search is short and can miss the lowest arrangement, and the barriers have no image lowering or band bending", "the k-mesh is shifted to leave out the zone's centre, so states at a band's very edge aren't sampled; a negative barrier means that the Fermi level lies in the band, and its size is rough", "VASP supplied the band edges' small steps from the k-mesh to the true extrema, and the spin–orbit shift", "each face has one terminating atom for each of its outer atoms, and the search favoured arrangements that keep that layer on it under the contact"], "caution": "Some of these results are doubtful; see the notes after them.", "electron_barrier_eV": 4.82, "hole_barrier_eV": 0.47, "hse06_band_gap_eV": 5.3, "interface_energy_J_per_m2": 0.46, "interface_energy_with_no_reservoir_J_per_m2": 0.99, "values_are": "means over the cells", "cells_without_a_result": 0, "barrier_standard_error_eV": 0.14, "barrier_standard_error_is": "from the 0.14 eV by which such a contact's cells usually scatter", "chemical_potentials_against_the_elements_eV": {"C": 0.0, "Sc": -0.55, "Cu": -0.27, "Ga": -0.55}, "cells": [{"contact_face": "(111)", "contact_strains_percent": [0.6, 0.6], "area_angstrom2": 32.9, "formula": "C120H12Cu16Ga10Sc8", "electron_barrier_eV": 4.82, "hole_barrier_eV": 0.47, "interface_energy_J_per_m2": 0.46, "rough_electron_barriers_at_the_semiconductors_upper_and_lower_faces_from_the_field_in_its_middle_eV": [4.89, 4.76], "k_mesh": [6, 4, 1], "largest_force_eV_per_angstrom": 0.241, "relaxation_settled": true, "thickest_mixed_layer_angstrom": 0.0, "contact_atoms": 34, "contact_atoms_over_3.6_angstrom_from_the_semiconductors": 34, "structure_from_the_learned_potential": {"lattice_angstrom": [[0.0, 4.361, 0.0], [-7.553, 0.0, 0.0], [-0.014, -1.531, 40.173]], "species": ["Cu", "Cu", "Sc", "Sc", "Cu", "Cu", "Ga", "Ga", "H", "H", "H", "H", "H", "H", "C", "C", "C", "C", "C", "C", "C", "C", "C", "C", "C", "C", "C", "C", "C", "C", "C", "C", "C", "C", "C", "C", "C", "C", "C", "C", "C", "C", "C", "C", "C", "C", "C", "C", "C", "C", "C", "C", "C", "C", "C", "C", "C", "C", "C", "C", "C", "C", "C", "C", "C", "C", "C", "C", "C", "C", "C", "C", "C", "C", "C", "C", "C", "C", "C", "C", "C", "C", "C", "C", "C", "C", "C", "C", "C", "C", "C", "C", "C", "C", "C", "C", "C", "C", "C", "C", "C", "C", "C", "C", "C", "C", "C", "C", "C", "C", "C", "C", "C", "C", "C", "C", "C", "C", "C", "C", "C", "C", "C", "C", "C", "C", "C", "C", "C", "C", "C", "C", "C", "C", "H", "H", "H", "H", "H", "H", "Ga", "Ga", "Cu", "Cu", "Sc", "Sc", "Cu", "Cu", "Ga", "Ga", "Cu", "Cu", "Sc", "Sc", "Cu", "Cu", "Ga", "Ga", "Cu", "Cu", "Sc", "Sc", "Cu", "Cu", "Ga", "Ga"], "cartesian_positions_angstrom": [[-6.28, 2.26, -16.814], [-2.513, 0.08, -16.818], [-5.034, 0.08, -15.654], [-1.245, 2.261, -15.656], [-3.77, 2.261, -14.667], [0.005, 0.081, -14.632], [-2.514, 0.082, -14.297], [-6.289, 2.262, -14.29], [-1.253, 2.187, -11.612], [0.003, 4.373, -11.603], [-2.504, 0.0, -11.607], [-6.288, 2.186, -11.605], [-5.02, 4.359, -11.6], [-3.77, 2.174, -11.603], [-1.25, 2.178, -10.513], [0.008, 0.002, -10.502], [-5.029, 4.364, -10.5], [-2.513, 0.002, -10.504], [-3.772, 2.183, -10.502], [-6.288, 2.181, -10.502], [-6.286, 0.727, -10.016], [0.004, 2.907, -10.02], [-2.504, 2.905, -10.02], [-1.252, 0.727, -10.02], [-5.03, 2.911, -10.018], [-3.772, 0.73, -10.017], [-6.287, 0.732, -8.47], [-1.251, 0.731, -8.47], [-2.509, 2.907, -8.471], [0.004, 2.908, -8.474], [-5.029, 2.91, -8.471], [-3.772, 0.729, -8.468], [-3.768, 3.634, -7.956], [-6.29, 3.637, -7.958], [-1.252, 3.636, -7.959], [-5.03, 1.458, -7.956], [-2.512, 1.456, -7.953], [0.009, 1.457, -7.954], [-3.771, 3.636, -6.416], [-1.256, 3.635, -6.42], [-6.293, 3.635, -6.418], [-5.031, 1.453, -6.417], [-2.514, 1.452, -6.416], [0.003, 1.455, -6.419], [-3.77, 2.18, -5.906], [-5.033, 4.36, -5.902], [-6.292, 2.179, -5.906], [-1.254, 2.179, -5.905], [-2.512, 4.362, -5.898], [0.003, 4.365, -5.905], [-3.773, 2.182, -4.364], [-5.03, 4.363, -4.362], [-2.514, 0.002, -4.36], [-6.291, 2.183, -4.366], [-1.255, 2.181, -4.365], [0.005, 0.004, -4.367], [-3.773, 0.728, -3.846], [-5.032, 2.907, -3.849], [-1.255, 0.729, -3.848], [-2.512, 2.907, -3.848], [-6.289, 0.729, -3.849], [-7.548, 2.911, -3.85], [-3.777, 0.727, -2.313], [-5.036, 2.907, -2.313], [-1.259, 0.727, -2.313], [-2.518, 2.907, -2.313], [-6.294, 0.727, -2.313], [-7.553, 2.907, -2.313], [-2.518, 1.454, -1.799], [-3.777, 3.634, -1.799], [0.0, 1.454, -1.799], [-1.259, 3.634, -1.799], [-5.036, 1.454, -1.799], [-6.294, 3.634, -1.799], [-2.518, 1.454, -0.257], [-3.777, 3.634, -0.257], [0.0, 1.454, -0.257], [-1.259, 3.634, -0.257], [-5.036, 1.454, -0.257], [-6.294, 3.634, -0.257], [-1.259, 2.18, 0.257], [-2.518, 4.361, 0.257], [-6.294, 2.18, 0.257], [0.0, 4.361, 0.257], [-3.777, 2.18, 0.257], [-5.036, 4.361, 0.257], [-1.259, 2.18, 1.799], [-2.518, 4.361, 1.799], [-6.294, 2.18, 1.799], [0.0, 4.361, 1.799], [-3.777, 2.18, 1.799], [-5.036, 4.361, 1.799], [0.0, 2.907, 2.313], [-1.259, 0.727, 2.313], [-5.036, 2.907, 2.313], [-6.294, 0.727, 2.313], [-2.518, 2.907, 2.313], [-3.777, 0.727, 2.313], [-0.005, 2.904, 3.847], [-1.262, 0.724, 3.847], [-5.039, 2.903, 3.848], [-6.297, 0.722, 3.848], [-2.521, 2.906, 3.849], [-3.779, 0.724, 3.848], [-5.038, 1.449, 4.361], [-7.556, 1.45, 4.361], [-6.299, 3.63, 4.362], [-1.262, 3.633, 4.362], [-2.52, 1.451, 4.361], [-3.781, 3.631, 4.363], [-5.034, 1.45, 5.901], [-7.551, 1.451, 5.902], [-3.776, 3.633, 5.903], [-6.294, 3.629, 5.902], [-1.261, 3.63, 5.903], [-2.517, 1.45, 5.904], [-6.291, 2.176, 6.415], [-3.778, 2.179, 6.414], [-5.035, 4.356, 6.415], [-7.553, -0.004, 6.416], [-1.257, 2.176, 6.418], [-2.518, 4.357, 6.419], [-6.292, 2.179, 7.954], [-5.037, 4.357, 7.957], [-3.776, 2.179, 7.957], [-1.262, 2.176, 7.959], [0.001, 4.359, 7.958], [-2.518, 4.359, 7.96], [-0.002, 2.903, 8.434], [-6.294, 0.727, 8.442], [-1.257, 0.723, 8.445], [-5.035, 2.903, 8.446], [-3.779, 0.724, 8.439], [-2.519, 2.905, 8.445], [-1.254, 0.724, 9.546], [-5.032, 2.904, 9.547], [-7.561, 2.904, 9.539], [-3.781, 0.726, 9.543], [-6.299, 0.725, 9.545], [-2.522, 2.903, 9.546], [-0.037, 2.918, 12.192], [-3.784, 0.736, 12.259], [-6.305, 0.736, 12.283], [-2.542, 2.917, 12.755], [-5.128, 2.915, 13.587], [-1.187, 0.735, 13.592], [-3.734, 0.732, 14.75], [-0.057, 2.916, 14.771], [-2.538, 2.913, 15.478], [-6.293, 0.734, 15.484], [-1.273, 0.732, 16.328], [-5.038, 2.914, 16.333], [-7.551, 2.912, 17.348], [-3.793, 0.733, 17.348], [-2.526, 2.914, 18.144], [-6.302, 0.733, 18.156], [-1.267, 0.734, 19.056], [-5.042, 2.915, 19.068], [-7.559, 2.915, 19.977], [-3.786, 0.734, 19.981], [-6.303, 0.732, 20.78], [-2.522, 2.913, 20.771], [-1.269, 0.732, 21.781], [-5.039, 2.913, 21.785], [-7.56, 2.911, 22.665], [-3.782, 0.731, 22.664]]}, "structure_relaxed_in_r2scan": {"lattice_angstrom": [[0.0, 4.361, 0.0], [-7.553, 0.0, 0.0], [-0.037, -1.524, 40.225]], "species": ["Cu", "Cu", "Sc", "Sc", "Cu", "Cu", "Ga", "Ga", "H", "H", "H", "H", "H", "H", "C", "C", "C", "C", "C", "C", "C", "C", "C", "C", "C", "C", "C", "C", "C", "C", "C", "C", "C", "C", "C", "C", "C", "C", "C", "C", "C", "C", "C", "C", "C", "C", "C", "C", "C", "C", "C", "C", "C", "C", "C", "C", "C", "C", "C", "C", "C", "C", "C", "C", "C", "C", "C", "C", "C", "C", "C", "C", "C", "C", "C", "C", "C", "C", "C", "C", "C", "C", "C", "C", "C", "C", "C", "C", "C", "C", "C", "C", "C", "C", "C", "C", "C", "C", "C", "C", "C", "C", "C", "C", "C", "C", "C", "C", "C", "C", "C", "C", "C", "C", "C", "C", "C", "C", "C", "C", "C", "C", "C", "C", "C", "C", "C", "C", "C", "C", "C", "C", "C", "C", "H", "H", "H", "H", "H", "H", "Ga", "Ga", "Cu", "Cu", "Sc", "Sc", "Cu", "Cu", "Ga", "Ga", "Cu", "Cu", "Sc", "Sc", "Cu", "Cu", "Ga", "Ga", "Cu", "Cu", "Sc", "Sc", "Cu", "Cu", "Ga", "Ga"], "cartesian_positions_angstrom": [[-6.281, 2.257, -16.891], [-2.506, 0.076, -16.894], [-5.032, 0.076, -15.678], [-1.253, 2.257, -15.678], [-3.767, 2.257, -14.744], [0.009, 0.076, -14.735], [-2.524, 0.076, -14.35], [-6.3, 2.257, -14.346], [-1.26, 2.182, -11.619], [-0.001, 4.352, -11.621], [-2.519, 0.0, -11.614], [-6.294, 2.178, -11.614], [-5.036, 4.357, -11.619], [-3.772, 2.188, -11.618], [-1.261, 2.18, -10.517], [-0.0, -0.002, -10.518], [-5.031, 4.362, -10.517], [-2.516, -0.001, -10.508], [-3.772, 2.182, -10.516], [-6.291, 2.182, -10.509], [-6.294, 0.725, -10.028], [-0.002, 2.905, -10.026], [-2.517, 2.909, -10.027], [-1.258, 0.727, -10.029], [-5.029, 2.91, -10.026], [-3.772, 0.729, -10.03], [-6.294, 0.727, -8.479], [-1.259, 0.727, -8.482], [-2.518, 2.909, -8.48], [0.001, 2.908, -8.476], [-5.036, 2.908, -8.478], [-3.777, 0.729, -8.483], [-3.778, 3.636, -7.968], [-6.293, 3.634, -7.965], [-1.259, 3.635, -7.968], [-5.036, 1.454, -7.966], [-2.518, 1.454, -7.968], [-0.0, 1.454, -7.968], [-3.776, 3.636, -6.424], [-1.261, 3.636, -6.424], [-6.296, 3.635, -6.422], [-5.035, 1.452, -6.424], [-2.52, 1.453, -6.426], [-0.003, 1.455, -6.426], [-3.777, 2.182, -5.912], [-5.036, 4.361, -5.911], [-6.294, 2.179, -5.911], [-1.263, 2.182, -5.911], [-2.519, 4.363, -5.91], [-0.003, 4.363, -5.912], [-3.778, 2.181, -4.369], [-5.038, 4.36, -4.37], [-2.518, 0.001, -4.368], [-6.295, 2.181, -4.367], [-1.259, 2.182, -4.368], [-0.0, 0.0, -4.369], [-3.779, 0.728, -3.855], [-5.037, 2.908, -3.855], [-1.258, 0.728, -3.855], [-2.519, 2.908, -3.856], [-6.296, 0.728, -3.855], [-7.553, 2.909, -3.855], [-3.777, 0.727, -2.313], [-5.036, 2.907, -2.313], [-1.259, 0.727, -2.313], [-2.518, 2.907, -2.313], [-6.294, 0.727, -2.313], [-7.553, 2.907, -2.313], [-2.518, 1.454, -1.799], [-3.777, 3.634, -1.799], [0.0, 1.454, -1.799], [-1.259, 3.634, -1.799], [-5.036, 1.454, -1.799], [-6.294, 3.634, -1.799], [-2.518, 1.454, -0.257], [-3.777, 3.634, -0.257], [0.0, 1.454, -0.257], [-1.259, 3.634, -0.257], [-5.036, 1.454, -0.257], [-6.294, 3.634, -0.257], [-1.259, 2.18, 0.257], [-2.518, 4.361, 0.257], [-6.294, 2.18, 0.257], [0.0, 4.361, 0.257], [-3.777, 2.18, 0.257], [-5.036, 4.361, 0.257], [-1.259, 2.18, 1.799], [-2.518, 4.361, 1.799], [-6.294, 2.18, 1.799], [0.0, 4.361, 1.799], [-3.777, 2.18, 1.799], [-5.036, 4.361, 1.799], [0.0, 2.907, 2.313], [-1.259, 0.727, 2.313], [-5.036, 2.907, 2.313], [-6.294, 0.727, 2.313], [-2.518, 2.907, 2.313], [-3.777, 0.727, 2.313], [0.0, 2.908, 3.855], [-1.258, 0.728, 3.856], [-5.034, 2.909, 3.854], [-6.294, 0.73, 3.855], [-2.517, 2.909, 3.854], [-3.777, 0.728, 3.855], [-5.035, 1.457, 4.367], [-7.553, 1.455, 4.37], [-6.294, 3.636, 4.366], [-1.258, 3.635, 4.371], [-2.518, 1.455, 4.368], [-3.776, 3.636, 4.368], [-5.035, 1.454, 5.911], [-7.558, 1.457, 5.912], [-3.778, 3.638, 5.912], [-6.299, 3.631, 5.909], [-1.258, 3.632, 5.914], [-2.522, 1.451, 5.911], [-6.296, 2.178, 6.423], [-3.777, 2.184, 6.424], [-5.041, 4.36, 6.423], [-7.555, 0.003, 6.423], [-1.265, 2.18, 6.425], [-2.516, 4.36, 6.425], [-6.3, 2.174, 7.972], [-5.042, 4.354, 7.972], [-3.785, 2.175, 7.973], [-1.266, 2.175, 7.975], [-0.008, 4.355, 7.973], [-2.526, 4.357, 7.975], [-0.005, 2.901, 8.458], [-6.301, 0.72, 8.456], [-1.267, 0.722, 8.465], [-5.043, 2.902, 8.459], [-3.786, 0.723, 8.456], [-2.526, 2.903, 8.458], [-1.265, 0.724, 9.567], [-5.042, 2.9, 9.561], [-7.558, 2.904, 9.564], [-3.784, 0.721, 9.561], [-6.3, 0.719, 9.558], [-2.525, 2.903, 9.56], [0.013, 2.914, 12.277], [-3.76, 0.734, 12.284], [-6.295, 0.734, 12.66], [-2.518, 2.914, 12.686], [-5.036, 2.914, 13.607], [-1.25, 0.734, 13.612], [-3.778, 0.733, 14.824], [-0.006, 2.914, 14.822], [-2.529, 2.914, 15.474], [-6.305, 0.733, 15.475], [-1.287, 0.733, 16.383], [-5.058, 2.914, 16.378], [-7.569, 2.914, 17.37], [-3.796, 0.733, 17.375], [-2.521, 2.914, 18.13], [-6.302, 0.733, 18.135], [-1.274, 0.733, 19.077], [-5.049, 2.914, 19.077], [-7.575, 2.914, 20.018], [-3.801, 0.733, 20.024], [-6.306, 0.733, 20.784], [-2.528, 2.913, 20.78], [-1.264, 0.733, 21.775], [-5.037, 2.913, 21.773], [-7.57, 2.913, 22.679], [-3.794, 0.733, 22.681]]}}], "notes_on_the_results": {"notes": ["at hole barriers under 0.59 eV the Fermi level is inside r²SCAN's own valence band, whose holes may hold the barrier up", "the search could add or remove atoms at the chemical potentials given, as if from a reservoir, and the interface energy includes what that gained; had the two crystals been their only source, with pure elements left over, the same cells would give 0.99 J/m², or less if those elements reacted in turn"]}, "run_times": ["structure search with the learned potential PET-MAD (166 atoms): 1,277 s on 16 vCPUs (AMD EPYC).", "r²SCAN relaxation in our DFT code (166 atoms): 370 s on 16 vCPUs (AMD EPYC).", "r²SCAN single point in our DFT code (166 atoms): 389 s on 16 vCPUs (AMD EPYC)."]}